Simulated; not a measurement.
{"subject": "β-Ga₂O₃ with Se on 1.11% of the O sites (6.3×10²⁰ cm⁻³)", "series": ["Dopants on 1.11% of the O sites of β-Ga₂O₃ (6.3×10²⁰ cm⁻³)", "Se on O in β-Ga₂O₃"], "host": {"name": "β-Ga₂O₃", "space_group": "C2/m", "conventional_vectors_ang": {"a": [12.256, 0.0, 0.005], "b": [0.0, 3.04, 0.0], "c": [-1.389, 0.0, 5.641]}, "about": "Its lattice was relaxed beforehand in our DFT code, with r²SCAN.", "conduction_edge_at": "Γ", "valence_edge_at": "a point 0.70 Å⁻¹ from Γ"}, "cell": {"about": "One neutral dopant in a periodic cell with the undoped lattice, so the dopants form an ordered array, all of them substitutional, with no pairs, clusters or compensating defects. It doesn't show whether so much can be dissolved, or how much of it would be active in a real sample. In particular, one neutral dopant can't form a negative DX centre by taking another's electron.", "formula": "Ga60O89Se", "nearest_dopants_apart_ang": 12.1, "vectors_ang": [[7.517, 7.599, -5.638], [7.517, -7.599, -5.638], [-10.868, 0.0, -5.646]]}, "structure": {"method": "r²SCAN in VASP 6.6.1 (our patched build), on a k-mesh of 3×3×3, through Γ, with our own optimiser. PBEsol first relaxed 8 starts with no symmetry in a cell of 60 atoms: the dopant on each of the 3 distinct sites, and on the best one or two, with its neighbours moved out or in, with a bond broken in either of two ways, and shaken. r²SCAN then relaxed the lowest few there, each with the symmetry that it nearly had, and the best once more with no symmetry and a bond stretched. The lowest, and up to three others that might be lower at this concentration, were then relaxed in this cell. A form with less symmetry is taken only if it's lower by about 0.03 eV. In r²SCAN, a dopant whose valence differs from the replaced atom's began with a moment, and unless one is given lost it, or was lower without it. A hybrid's own relaxation, which wasn't run, might trap a carrier that this leaves free.", "site": "O 4i, beside 3 Ga (1 of them tetrahedral)", "point_group": "m", "keeps_the_site's_symmetry": true, "dopant's_move_ang": 0.48, "bonds_ang": ["Ga 2.274", "Ga 2.350", "Ga 2.350"], "the_replaced_atom's_bonds_ang": ["Ga 1.836", "Ga 1.945", "Ga 1.945"], "atoms_near_the_dopant_ang": ["Se 0.000 0.000 0.000", "Ga -1.080 0.000 -2.001", "Ga -0.868 1.644 1.437", "Ga -0.868 -1.644 1.437", "O 2.072 1.550 -1.115", "O 2.072 -1.550 -1.115", "O 1.116 -1.587 2.106", "O 1.117 1.587 2.106", "Ga 2.382 1.520 0.710", "Ga 2.382 -1.520 0.710", "O -0.986 0.000 2.768", "O 0.429 0.000 -3.066", "O -0.465 3.102 0.175", "O -0.465 -3.102 0.175", "O -1.989 1.577 -1.993", "O -1.989 -1.577 -1.994", "Ga 2.337 0.000 -2.265", "O -2.744 -1.535 0.982", "O -2.744 1.535 0.982", "O 3.388 0.000 1.005", "Ga -0.921 3.041 -1.603", "Ga -0.921 -3.041 -1.603", "Ga 0.900 0.000 3.452", "Ga -3.723 0.000 0.691"]}, "lattice_strain": {"method": "r²SCAN in VASP 6.6.1 (our patched build): the doped cell's stress, less the undoped cell's and corrected for the plane waves' cutoff and the forces left on its atoms, over the host's stiffness. This is the strain that would free the cell, to first order, averaged over the dopant's orientations. It includes the free carriers' own effect. The bands below are at the undoped lattice, and the gap's further change is the undoped host's under this strain, in r²SCAN.", "known_error": "Against measured lattices, for 17 dopants in Si, Ge, diamond, GaAs, GaSb and two oxides, the median error in the strain over the dopants' density was 0.25 Å³, or 9%, with every sign right, which passed our check. In those oxides, Nb's in SrTiO₃ was 1% too large, and Sn's in In₂O₃ 37% too small. It has no layered host.", "mean_linear_strain_percent": 0.325, "by_axis_percent": {"along a": 0.148, "along b": 0.306, "normal to a and b": 0.522}, "linear_strain_over_the_dopants'_density_ang3": 5.13, "gap's_further_change_eV": -0.079}, "bands": {"method": "Each method is a self-consistent run in VASP 6.6.1 (our patched build) on the structure above, with a Gaussian smearing of 0.08 eV and no spin–orbit coupling. Our own script unfolds its orbitals by projecting them on the host's Bloch states. A doped cell's band edge is where most of the weight of the host's edge state has gone, so the dopant's own states may lie in the gap beyond it. Where the dopant splits degenerate states, an edge or valley is the mean of those that fold onto one k-point of the cell. Changes are from the same cell with no dopant, and an edge's own shift is against the mean potential at the cores of the host's atoms beyond the dopant's neighbours. A share on an atom is that of the weight within all the atoms' spheres. Carriers count as free where over half of their orbital (or 35%, if that gives a whole number of them) lies on the host's few states nearest the edge, or nearly all on its nearest dozen, and the edge itself holds some. Two filled orbitals that share one such state evenly count as one. The plane waves reach 430 eV, with the PAW files Ga_d_GW, O_GW and Se_GW. The array folds host states near the conduction edge onto each other, and the dopant's self-consistent potential mixes them. The scattering potential is the root-mean-square matrix element between those that first become nearly level, about 0.92 eV from the edge and 0.56 Å⁻¹ apart, times the cell's volume. Where a second band is nearly level at the same wavevector, the mean includes the element with it too, which may be zero by symmetry. In the Born approximation the rate of scattering between them goes as its square. It isn't a mobility, and says nothing of scattering between other states. It's left out where the dopant mixes them strongly with further levels. Levels are from the doped cell's valence edge, and their ranges are over the k-points that were run. The dopant's own are the states with over a quarter of their weight on it, within the energies that were looked at.", "known_error": "For 11 isovalent dopants in tetrahedral hosts and In₂O₃, HSE06's change of gap, with the lattice free, always had the measured sign, and a median error of 0.02 eV, or 18% (15 to 34% in the meta-GGAs). It missed our check on the differences between one host's dopants. In our tests on F in ZnO and Al in Si, a cutoff of 620 eV with finer grids moved the meta-GGAs' change of gap, Fermi level and mass by at most 1%. For Al in 54 atoms of Si, a finer k-mesh moved HSE06's by 3%, 1% and under 1%. The array's shape matters. For 147 dopants in two shapes of cell, scaled to one concentration, r²SCAN's change of gap differed by a median of 0.012 eV (28% of it), and for one in ten by over 0.04 eV, or more than its own size. ", "r²SCAN, a meta-GGA": {"k_mesh": "3×3×3, through Γ", "spin": "It was run without spin.", "outcome": "It gives no free carriers.", "undoped_gap_eV": 2.964, "gap_change_eV": 0.11, "conduction_edge": {"shift_eV": 0.06, "weight_kept_percent": 98, "on_the_dopant_percent": 0.7}, "valence_edge": {"shift_eV": -0.05, "weight_kept_percent": 82, "on_the_dopant_percent": 0.8, "split_between": [{"shift_eV": -0.037, "weight_percent": 73}, {"shift_eV": 0.692, "weight_percent": 7}]}, "gap_between_the_cell's_filled_and_empty_bands_at_the_k_points_run_eV": 2.315, "conduction_band_at_the_level_that_one_electron_for_each_dopant_would_reach": {"slope_over_the_undoped_band's": 1.01, "with_only_the_seven_nearest_put_down_to_the_array": 1.01, "with_the_array's_own_slowing": 1.0, "weight_kept_percent": 97, "on_the_dopant_percent": 0.9, "mostly_in_its_shell": "p", "on_the_replaced_atom_when_undoped_percent": 0.6}, "scattering_potential_for_electrons_eV_ang3": 21.0, "impurity_bands_in_the_gap": [{"mean_eV": 0.21, "range_eV": [0.19, 0.24], "filled_percent": 100, "on_the_dopant_percent": 22, "on_its_neighbours_percent": 8, "can_hold_electrons": 2}, {"mean_eV": 0.65, "range_eV": [0.55, 0.76], "filled_percent": 100, "on_the_dopant_percent": 35, "on_its_neighbours_percent": 8, "can_hold_electrons": 4}], "dopant's_own_levels": [{"shell": "p", "lies": "in the gap", "mean_eV": 0.66, "range_eV": [0.55, 0.76], "filled_percent": 100, "on_the_dopant_percent": 35}], "energies_looked_at_eV": [-1.2, 6.6], "notes": ["The cell's own gap is narrower than that between these edges, since other states lie between them."]}, "TASK, a meta-GGA made for band gaps": {"k_mesh": "3×3×3, through Γ", "spin": "It was run without spin.", "outcome": "It gives no free carriers.", "undoped_gap_eV": 4.06, "gap_change_eV": 0.103, "conduction_edge": {"shift_eV": 0.053, "weight_kept_percent": 98, "on_the_dopant_percent": 0.7}, "valence_edge": {"shift_eV": -0.05, "weight_kept_percent": 84, "on_the_dopant_percent": 0.7}, "gap_between_the_cell's_filled_and_empty_bands_at_the_k_points_run_eV": 3.316, "conduction_band_at_the_level_that_one_electron_for_each_dopant_would_reach": {"slope_over_the_undoped_band's": 1.01, "with_only_the_seven_nearest_put_down_to_the_array": 1.01, "with_the_array's_own_slowing": 1.01, "weight_kept_percent": 98, "on_the_dopant_percent": 0.8, "mostly_in_its_shell": "s", "on_the_replaced_atom_when_undoped_percent": 0.5}, "scattering_potential_for_electrons_eV_ang3": 22.0, "impurity_bands_in_the_gap": [{"mean_eV": 0.27, "range_eV": [0.25, 0.29], "filled_percent": 100, "on_the_dopant_percent": 24, "on_its_neighbours_percent": 9, "can_hold_electrons": 2}, {"mean_eV": 0.73, "range_eV": [0.63, 0.85], "filled_percent": 100, "on_the_dopant_percent": 37, "on_its_neighbours_percent": 8, "can_hold_electrons": 4}], "dopant's_own_levels": [{"shell": "p", "lies": "in the gap", "mean_eV": 0.74, "range_eV": [0.63, 0.85], "filled_percent": 100, "on_the_dopant_percent": 37}], "energies_looked_at_eV": [-1.2, 7.7], "notes": ["The cell's own gap is narrower than that between these edges, since other states lie between them."]}, "LAK, a meta-GGA made for gaps and bonding": {"k_mesh": "3×3×3, through Γ", "spin": "It was run without spin.", "outcome": "It gives no free carriers.", "undoped_gap_eV": 3.245, "gap_change_eV": 0.118, "conduction_edge": {"shift_eV": 0.065, "weight_kept_percent": 98, "on_the_dopant_percent": 0.7}, "valence_edge": {"shift_eV": -0.052, "weight_kept_percent": 81, "on_the_dopant_percent": 0.9, "split_between": [{"shift_eV": -0.04, "weight_percent": 72}, {"shift_eV": 0.136, "weight_percent": 8}, {"shift_eV": 0.682, "weight_percent": 7}]}, "gap_between_the_cell's_filled_and_empty_bands_at_the_k_points_run_eV": 2.613, "conduction_band_at_the_level_that_one_electron_for_each_dopant_would_reach": {"slope_over_the_undoped_band's": 1.01, "with_only_the_seven_nearest_put_down_to_the_array": 1.0, "with_the_array's_own_slowing": 1.0, "weight_kept_percent": 97, "on_the_dopant_percent": 0.9, "mostly_in_its_shell": "p", "on_the_replaced_atom_when_undoped_percent": 0.5}, "scattering_potential_for_electrons_eV_ang3": 14.0, "impurity_bands_in_the_gap": [{"mean_eV": 0.2, "range_eV": [0.18, 0.22], "filled_percent": 100, "on_the_dopant_percent": 21, "on_its_neighbours_percent": 8, "can_hold_electrons": 2}, {"mean_eV": 0.64, "range_eV": [0.54, 0.75], "filled_percent": 100, "on_the_dopant_percent": 35, "on_its_neighbours_percent": 8, "can_hold_electrons": 4}], "dopant's_own_levels": [{"shell": "p", "lies": "in the gap", "mean_eV": 0.65, "range_eV": [0.54, 0.75], "filled_percent": 100, "on_the_dopant_percent": 35}], "energies_looked_at_eV": [-1.1, 6.9], "notes": ["The cell's own gap is narrower than that between these edges, since other states lie between them."]}, "no_result": {"HSE06": "It wasn't run in this cell."}, "agreement": "The methods agree on the number of free carriers. At the undoped lattice the gap widens in r²SCAN, TASK and LAK."}, "run_times": ["PBEsol relaxation of a doped cell in VASP, 8 runs (60 atoms): 242 to 462 s each on 8 vCPUs (AMD EPYC, Intel Xeon).", "r²SCAN relaxation of a doped cell in VASP, 3 runs (60 to 150 atoms): 1,183 to 8,664 s each on 32 vCPUs (AMD EPYC).", "r²SCAN bands of the doped cell in VASP (150 atoms): 2,897 s on 32 vCPUs (AMD EPYC).", "r²SCAN bands of the undoped cell in VASP (150 atoms): 3,555 s on 32 vCPUs (AMD EPYC).", "TASK bands of the doped cell in VASP (150 atoms): 4,368 s on 32 vCPUs (AMD EPYC).", "TASK bands of the undoped cell in VASP (150 atoms): 3,076 s on 32 vCPUs (Intel Xeon).", "LAK bands of the doped cell in VASP (150 atoms): 2,429 s on 32 vCPUs (Intel Xeon).", "LAK bands of the undoped cell in VASP (150 atoms): 3,774 s on 32 vCPUs (AMD EPYC).", "r²SCAN stress of the doped cell in VASP (150 atoms): 4,034 s on 32 vCPUs (Intel Xeon).", "r²SCAN stress of the undoped cell in VASP (150 atoms): 4,655 s on 32 vCPUs (AMD EPYC)."]}